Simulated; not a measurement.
{"material": "amorphous SiO₂/largely crystalline HfO₂ with an oxide layer of 75% Ge and 25% Th", "family": "dipole layers between amorphous silica and largely crystalline hafnia", "design": {"dopant": "Ge", "codopant": "Th", "share": 25}, "added_cations_1e14_per_cm2": {"Ge": 5.44, "Th": 1.81}, "method": "Learned potentials made this structure. NEP89 quenched the two films, and PET-MAD relaxed them, and then, with every mass set to 25 u, melted the middle of the stack at 5000 K, held it at 3200 K for 4.5 ps, cooled it to 1400 K in 9 ps and then to 100 K, and relaxed it. r²SCAN at 500 eV (PAW, Γ point, dipole correction) then relaxed it for up to 12 steps, towards 0.12 eV/Å. Atoms tagged 0 stayed where the potentials put them, and those tagged 2 moved as one body. The undoped stacks' and crystalline oxides' values were calculated beforehand in the DFT code, with the same PAW files. A threshold shift is the vacuum step of a blank, which is the same stack with a layer of HfO₂, less this stack's.", "check_against_measurements": "This method missed its check: for six elements, differences between mean shifts were 0.32 V off, where 0.25 was allowed and predicting no change gives 0.44. That supports a large change's direction, and not its size. The other quantities are unchecked. No measured shift was compared for Ge. No measured shift was compared for Th.", "limits": "There is no silicon channel, gate metal or fixed charge, and the layer was put at the interface by hand. The potentials have no explicit long-range electrostatics. PET-MAD's energies favour large dipoles more than r²SCAN's do, so it probably exaggerates differences between layers. The slab's free faces can set its gap. The melt's height is fixed by an assumed volume for each oxide, which the added thickness mostly repeats.", "note": "This is one small glass. Its step scatters from glass to glass by 0.6 to 1.2 V, depending on the layer, so only the mean of many is a prediction. A state's shares are as the DFT code divides it among the atoms, and another division would give other shares.", "zero_of_the_shifts": "The blank only adds HfO₂ to HfO₂, which should shift nothing, yet its vacuum step lies 0.26 ± 0.05 V from that of the stack with no layer, for an unknown cause. So the zero of these shifts is unsure by about that much, and those from the blank were mostly more negative than the measured ones. This layer's mean shift is negative from the blank and positive from the stack with no layer, so the calculation doesn't show which way it moves a threshold.", "threshold_shift_of_all_cells_V": {"mean": -0.106, "standard_error": 0.07, "cells": 124, "mean_from_the_stack_with_no_layer": 0.166}, "r2SCAN": {"vacuum_step_hafnia_less_silica_eV": -1.647, "slab_gap_eV": 4.323, "highest_filled_state_shares": {"O": 0.94, "Si": 0.02, "Hf": 0.0, "Ge": 0.01, "Th": 0.02}, "lowest_empty_state_shares": {"O": 0.57, "Si": 0.04, "Hf": 0.13, "Ge": 0.21, "Th": 0.05}, "threshold_shift_V": 0.681, "largest_force_left_eV_per_angstrom": 0.337, "dopants": {"Ge": {"effective_coordination_number": 4.1, "oxygen_bond_angstrom": 1.757, "share_of_its_oxygens_on_Si": 0.33, "share_of_its_oxygens_on_Hf": 0.38}, "Th": {"effective_coordination_number": 6.24, "oxygen_bond_angstrom": 2.349, "share_of_its_oxygens_on_Si": 0.21, "share_of_its_oxygens_on_Hf": 0.57}}, "Si_O_Si_bridges": 43, "oxygens_on_one_Si": 10, "O_O_bonds": 0}, "HSE06_on_that_structure": {"vacuum_step_hafnia_less_silica_eV": -1.754, "slab_gap_eV": 5.49}, "structure_from_the_learned_potentials": {"cell_angstrom": [10.5, 10.5, 29.0], "elements": "O Si Si Si O O O Si O O O O O O O Si O O Si Si O O Si O O Si O O Si O Si O Si O Si O O O Si O O O O O Si Si O O O Si O O O O Si O O Si O O O O O Si O Si O Si Si Si O O O O Hf O O O Hf Hf O Hf O Hf Hf O O Hf O O O O Hf O O O O Hf Hf O O O Hf O O Hf O O O O Hf O Hf Hf O O Hf Hf Hf O O O O O O O O O Hf O O Hf Hf Hf Hf O O O O Hf O O O O O O O Ge Ge Ge O O Ge O O O Th O Ge O O O O O O Ge O Th", "tags": "000101011001010100111011011100010111100000010000100101010111101011000101121212111112222212121112122222221121222112121211212212111121221211222111111111111111111111111111", "positions_angstrom": [[7.743, 0.365, 5.508], [9.655, 6.299, 8.126], [7.18, 1.645, 6.383], [8.418, 7.23, 10.944], [1.966, 5.513, 5.71], [2.594, 3.876, 9.601], [10.245, 7.582, 7.341], [3.117, 9.709, 10.14], [2.608, 0.695, 10.514], [6.762, 8.245, 5.313], [7.498, 1.3, 7.961], [0.281, 10.139, 10.742], [8.402, 5.485, 7.476], [6.256, 10.447, 12.664], [0.429, 5.288, 8.048], [10.074, 9.462, 12.052], [3.124, 0.401, 6.734], [3.268, 7.054, 7.472], [1.052, 7.339, 13.988], [2.658, 4.567, 11.039], [6.31, 4.835, 11.051], [9.973, 4.476, 5.756], [5.732, 6.347, 10.824], [4.849, 6.945, 12.08], [5.882, 6.712, 7.301], [10.035, 4.472, 14.522], [6.902, 7.327, 10.352], [7.125, 10.385, 10.107], [1.796, 0.036, 7.604], [5.55, 1.588, 6.183], [4.544, 6.226, 8.059], [2.749, 8.602, 11.253], [3.195, 3.532, 8.15], [9.316, 6.655, 9.69], [1.051, 2.878, 12.612], [9.673, 0.118, 13.125], [10.246, 3.288, 13.468], [1.057, 1.199, 8.498], [6.973, 10.341, 8.51], [4.412, 6.795, 5.174], [4.245, 4.676, 7.676], [9.366, 8.758, 5.322], [4.045, 2.17, 8.259], [2.608, 6.159, 10.946], [7.913, 9.271, 5.902], [8.308, 4.665, 6.079], [7.144, 5.593, 5.275], [2.264, 9.379, 8.65], [3.901, 3.951, 11.864], [2.872, 6.86, 5.894], [5.365, 10.351, 8.152], [4.688, 6.39, 9.613], [7.734, 9.245, 7.551], [4.692, 9.915, 10.538], [6.051, 6.814, 5.689], [0.598, 2.097, 11.248], [7.751, 3.126, 6.053], [5.912, 0.312, 11.125], [0.382, 8.269, 12.837], [5.644, 8.538, 14.486], [2.572, 7.082, 13.455], [1.903, 3.441, 7.138], [8.241, 6.495, 12.376], [0.908, 4.65, 6.616], [1.415, 4.313, 11.994], [3.215, 7.234, 11.968], [0.64, 10.018, 6.633], [0.274, 8.526, 6.142], [4.538, 0.976, 7.301], [1.046, 0.971, 10.187], [1.712, 7.989, 5.504], [8.831, 8.733, 11.35], [0.562, 1.992, 18.09], [2.158, 5.768, 22.005], [9.973, 2.199, 19.747], [10.131, 2.273, 21.798], [0.865, 7.557, 20.116], [2.158, 9.269, 22.008], [4.443, 2.242, 19.639], [2.082, 7.609, 18.25], [0.276, 4.085, 20.067], [10.008, 5.935, 19.635], [3.45, 4.005, 19.716], [3.624, 9.267, 23.405], [6.288, 0.524, 22.303], [7.404, 2.276, 22.006], [4.876, 5.774, 21.821], [6.288, 7.522, 22.304], [8.764, 7.633, 19.969], [4.919, 0.521, 23.778], [5.525, 5.564, 17.924], [7.734, 4.024, 23.822], [9.932, 9.308, 19.697], [8.468, 2.693, 18.562], [6.061, 4.079, 20.127], [7.401, 9.274, 22.008], [0.665, 9.289, 17.981], [3.624, 2.267, 23.405], [8.881, 2.273, 23.386], [10.173, 7.523, 23.753], [7.733, 0.525, 23.821], [10.129, 5.772, 21.798], [3.623, 5.768, 23.403], [4.876, 9.273, 21.822], [3.476, 7.347, 19.714], [3.197, 2.137, 15.414], [2.476, 7.517, 23.822], [8.797, 8.973, 14.959], [2.476, 4.018, 23.821], [4.919, 7.519, 23.778], [1.044, 0.518, 22.286], [6.008, 7.42, 20.127], [4.546, 5.612, 19.805], [1.044, 4.018, 22.283], [0.813, 0.496, 20.112], [2.476, 0.517, 23.826], [6.99, 3.982, 18.192], [8.881, 5.772, 23.386], [2.108, 0.473, 18.337], [3.792, 3.943, 15.914], [10.174, 4.019, 23.754], [8.628, 9.107, 17.997], [10.171, 0.522, 23.754], [4.919, 4.021, 23.78], [6.028, 9.056, 18.147], [4.877, 2.274, 21.822], [5.836, 2.286, 18.242], [10.477, 3.75, 15.958], [4.669, 9.229, 19.658], [3.112, 6.395, 17.082], [2.159, 2.266, 22.008], [7.348, 7.463, 18.506], [1.043, 7.519, 22.284], [8.88, 9.272, 23.386], [9.835, 8.196, 16.558], [7.403, 5.773, 22.006], [3.421, 0.494, 19.922], [8.78, 0.462, 19.774], [7.734, 7.522, 23.82], [6.288, 4.023, 22.304], [10.129, 9.272, 21.798], [5.959, 0.418, 20.082], [3.233, 9.28, 18.076], [8.136, 7.022, 16.575], [5.582, 5.97, 15.246], [3.387, 1.824, 17.697], [9.31, 0.928, 16.175], [4.422, 5.476, 16.402], [0.136, 2.054, 16.392], [5.552, 3.474, 11.862], [5.737, 1.943, 11.061], [1.005, 8.05, 15.436], [7.319, 3.277, 14.602], [2.169, 2.36, 13.665], [8.105, 1.909, 13.923], [1.554, 1.102, 16.004], [7.258, 0.566, 18.011], [8.412, 4.726, 14.525], [8.631, 0.301, 14.573], [0.226, 5.911, 14.262], [8.206, 5.493, 18.818], [6.972, 0.231, 15.463], [0.195, 6.669, 17.828], [6.962, 3.392, 16.275], [5.942, 3.544, 13.565], [5.693, 10.232, 14.328], [4.39, 0.755, 14.784], [7.25, 7.045, 14.36]]}, "structure_after_r2SCAN": {"cell_angstrom": [10.5, 10.5, 29.0], "elements": "O Si Si Si O O O Si O O O O O O O Si O O Si Si O O Si O O Si O O Si O Si O Si O Si O O O Si O O O O O Si Si O O O Si O O O O Si O O Si O O O O O Si O Si O Si Si Si O O O O Hf O O O Hf Hf O Hf O Hf Hf O O Hf O O O O Hf O O O O Hf Hf O O O Hf O O Hf O O O O Hf O Hf Hf O O Hf Hf Hf O O O O O O O O O Hf O O Hf Hf Hf Hf O O O O Hf O O O O O O O Ge Ge Ge O O Ge O O O Th O Ge O O O O O O Ge O Th", "tags": "000101011001010100111011011100010111100000010000100101010111101011000101121212111112222212121112122222221121222112121211212212111121221211222111111111111111111111111111", "positions_angstrom": [[7.743, 0.365, 5.508], [9.655, 6.299, 8.126], [7.18, 1.645, 6.383], [8.285, 7.062, 10.867], [1.966, 5.513, 5.71], [2.608, 3.832, 9.601], [10.245, 7.582, 7.341], [3.013, 9.651, 10.174], [2.363, 0.56, 10.654], [6.762, 8.245, 5.313], [7.498, 1.3, 7.961], [0.061, 9.991, 10.6], [8.402, 5.485, 7.476], [6.201, 10.221, 12.58], [0.429, 5.288, 8.048], [9.878, 9.361, 11.95], [3.124, 0.401, 6.734], [3.268, 7.054, 7.472], [0.862, 7.254, 13.89], [2.575, 4.357, 11.099], [5.861, 4.717, 10.572], [9.973, 4.476, 5.756], [5.601, 6.318, 10.658], [4.855, 6.857, 12.051], [5.882, 6.712, 7.301], [9.76, 4.415, 14.252], [6.825, 7.211, 10.161], [7.106, 10.308, 10.1], [1.796, 0.036, 7.604], [5.55, 1.588, 6.183], [4.544, 6.226, 8.059], [2.734, 8.457, 11.228], [3.195, 3.532, 8.15], [9.309, 6.603, 9.686], [0.538, 2.792, 12.352], [9.396, 0.058, 12.94], [9.691, 3.396, 13.009], [1.057, 1.199, 8.498], [6.973, 10.341, 8.51], [4.412, 6.795, 5.174], [4.245, 4.676, 7.676], [9.366, 8.758, 5.322], [4.045, 2.17, 8.259], [2.693, 5.937, 11.103], [7.913, 9.271, 5.902], [8.308, 4.665, 6.079], [7.144, 5.593, 5.275], [2.264, 9.379, 8.65], [3.694, 3.552, 11.956], [2.872, 6.86, 5.894], [5.365, 10.351, 8.152], [4.502, 6.654, 9.564], [7.734, 9.245, 7.551], [4.582, 9.938, 10.501], [6.051, 6.814, 5.689], [0.183, 2.015, 10.978], [7.751, 3.126, 6.053], [5.866, 0.231, 11.067], [0.281, 8.249, 12.748], [4.973, 8.419, 14.241], [2.428, 7.026, 13.466], [1.903, 3.441, 7.138], [7.953, 6.207, 12.189], [0.908, 4.65, 6.616], [1.198, 4.158, 11.838], [3.176, 7.134, 12.022], [0.64, 10.018, 6.633], [0.274, 8.526, 6.142], [4.538, 0.976, 7.301], [0.852, 0.844, 10.124], [1.712, 7.989, 5.504], [8.635, 8.541, 11.377], [-0.02, 1.773, 17.658], [1.461, 5.522, 21.546], [9.357, 1.975, 19.284], [9.434, 2.027, 21.339], [0.192, 7.315, 19.65], [1.462, 9.023, 21.549], [3.794, 2.013, 19.191], [1.406, 7.388, 17.674], [-0.376, 3.86, 19.624], [9.347, 5.714, 19.18], [2.774, 3.758, 19.265], [2.927, 9.022, 22.946], [5.592, 0.279, 21.844], [6.707, 2.03, 21.547], [4.179, 5.528, 21.362], [5.592, 7.276, 21.845], [8.095, 7.404, 19.547], [4.222, 0.276, 23.319], [4.861, 5.325, 17.503], [7.037, 3.779, 23.363], [9.285, 9.075, 19.27], [7.819, 2.478, 18.168], [5.369, 3.838, 19.696], [6.704, 9.028, 21.549], [0.001, 9.098, 17.576], [2.927, 2.021, 22.946], [8.184, 2.027, 22.927], [9.476, 7.277, 23.294], [7.036, 0.28, 23.362], [9.432, 5.526, 21.339], [2.926, 5.522, 22.944], [4.179, 9.027, 21.363], [2.787, 7.111, 19.184], [2.667, 1.886, 15.104], [1.779, 7.271, 23.363], [8.264, 8.795, 14.502], [1.779, 3.772, 23.362], [4.222, 7.273, 23.32], [0.347, 0.272, 21.827], [5.313, 7.174, 19.682], [3.838, 5.384, 19.349], [0.347, 3.772, 21.824], [0.174, 0.258, 19.675], [1.779, 0.271, 23.367], [6.343, 3.768, 17.805], [8.184, 5.526, 22.927], [1.468, 0.215, 17.9], [3.285, 3.699, 15.427], [9.477, 3.774, 23.295], [7.994, 8.895, 17.583], [9.474, 0.276, 23.295], [4.222, 3.775, 23.32], [5.381, 8.844, 17.73], [4.18, 2.029, 21.363], [5.194, 2.07, 17.795], [10.328, 3.473, 15.507], [3.986, 8.971, 19.19], [2.419, 6.058, 16.638], [1.462, 2.021, 21.548], [6.694, 7.25, 18.082], [0.346, 7.273, 21.824], [8.183, 9.026, 22.927], [9.192, 8.038, 16.151], [6.706, 5.527, 21.548], [2.78, 0.241, 19.467], [8.155, 0.244, 19.367], [7.037, 7.276, 23.361], [5.592, 3.778, 21.845], [9.432, 9.026, 21.339], [5.299, 0.194, 19.647], [2.594, 9.044, 17.576], [7.467, 6.891, 16.167], [4.932, 5.863, 14.882], [2.771, 1.607, 17.274], [8.821, 0.737, 15.773], [3.794, 5.244, 15.975], [-0.29, 1.77, 15.928], [5.391, 3.425, 11.651], [5.747, 1.852, 11.043], [0.633, 7.898, 15.361], [7.091, 3.263, 14.338], [1.46, 2.121, 13.486], [7.626, 1.803, 13.611], [1.064, 0.687, 15.667], [6.628, 0.357, 17.658], [8.187, 4.685, 14.572], [8.11, 0.146, 14.192], [0.048, 5.808, 14.033], [7.545, 5.287, 18.378], [6.503, 0.061, 15.218], [-0.51, 6.457, 17.367], [6.369, 3.237, 15.885], [6.075, 4.033, 13.137], [5.234, 10.076, 14.091], [3.995, 0.751, 14.268], [6.623, 6.855, 14.0]]}, "run_times": ["melt and quench of 2 cells with the learned potential PET-MAD, 64 runs (168 atoms): 2,076 to 5,942 s each on 4 vCPUs (AMD EPYC, Intel Xeon).", "r²SCAN relaxation, 127 runs (168 atoms): 163 to 1,431 s each on 16 vCPUs (AMD EPYC, Intel Xeon).", "HSE06 single point, 4 runs (168 atoms): 518 to 877 s each on 16 vCPUs (AMD EPYC, Intel Xeon)."]}